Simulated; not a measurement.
{"material": "amorphous SiO₂/largely crystalline HfO₂ with an oxide layer of 75% Ra and 25% Dy", "family": "dipole layers between amorphous silica and largely crystalline hafnia", "design": {"dopant": "Ra", "codopant": "Dy", "share": 25}, "added_cations_1e14_per_cm2": {"Dy": 1.81, "Ra": 5.44}, "method": "Learned potentials made this structure. NEP89 quenched the two films, and PET-MAD relaxed them, and then, with every mass set to 25 u, melted the middle of the stack at 5000 K, held it at 3200 K for 4.5 ps, cooled it to 1400 K in 9 ps and then to 100 K, and relaxed it. r²SCAN in our DFT code at 500 eV (PAW, Γ point, dipole correction) then relaxed it for up to 12 steps, towards 0.12 eV/Å. Atoms tagged 0 stayed where the potentials put them, and those tagged 2 moved as one body. The undoped stacks' and crystalline oxides' values were calculated beforehand in our DFT code, with the same PAW files. A threshold shift is the vacuum step of a blank, which is the same stack with a layer of HfO₂, less this stack's. The learned potential is poor for open 4f shells, so it melted Y in place of Dy, and only the DFT relaxation tells the two apart. There Dy is trivalent, with its 4f electrons held in the core, so their levels are left out of the gap.", "check_against_measurements": "This method missed its check: for six elements, differences between mean shifts were 0.32 V off, where 0.25 was allowed and predicting no change gives 0.44. That supports a large change's direction, and not its size. The other quantities are unchecked. Measured with Dy alone, in other stacks: about −0.25 V from a 1 nm cap, of which an unknown share reached the interface (Van Elshocht et al., Journal of Vacuum Science and Technology B 27, 209, 2009). No measured shift was compared for Ra.", "limits": "There is no silicon channel, gate metal or fixed charge, and the layer was put at the interface by hand. The potentials have no explicit long-range electrostatics. PET-MAD's energies favour large dipoles more than r²SCAN's do, so it probably exaggerates differences between layers. The slab's free faces can set its gap. The melt's height is fixed by an assumed volume for each oxide, which the added thickness mostly repeats.", "note": "This is one small glass. Its step scatters from glass to glass by 0.6 to 1.2 V, depending on the layer, so only the mean of many is a prediction. A state's shares are as our DFT code divides it among the atoms, and another division would give other shares.", "caution": "Some of these results are doubtful; see the notes after them.", "zero_of_the_shifts": "The blank only adds HfO₂ to HfO₂, which should shift nothing, yet its vacuum step lies 0.26 ± 0.05 V from that of the stack with no layer, for an unknown cause. So the zero of these shifts is unsure by about that much, and those from the blank were mostly more negative than the measured ones.", "threshold_shift_of_all_cells_V": {"mean": -1.025, "standard_error": 0.08, "cells": 124, "mean_from_the_stack_with_no_layer": -0.768}, "r2SCAN": {"vacuum_step_hafnia_less_silica_eV": -0.731, "slab_gap_eV": 3.718, "highest_filled_state_shares": {"Si": 0.0, "O": 0.93, "Hf": 0.01, "Ra": 0.05, "Dy": 0.02}, "lowest_empty_state_shares": {"Si": 0.03, "O": 0.57, "Hf": 0.04, "Ra": 0.34, "Dy": 0.01}, "threshold_shift_V": -0.777, "largest_force_left_eV_per_angstrom": 0.117, "dopants": {"Dy": {"effective_coordination_number": 5.15, "oxygen_bond_angstrom": 2.237, "share_of_its_oxygens_on_Si": 0.0, "share_of_its_oxygens_on_Hf": 0.91}, "Ra": {"effective_coordination_number": 5.39, "oxygen_bond_angstrom": 2.757, "share_of_its_oxygens_on_Si": 0.36, "share_of_its_oxygens_on_Hf": 0.6}}, "Si_O_Si_bridges": 46, "oxygens_on_one_Si": 4, "O_O_bonds": 0}, "structure_from_the_learned_potentials": {"cell_angstrom": [10.5, 10.5, 30.0], "elements": "Si O O O O O O Si O Si O O Si O Si Si O O O O O O O Si O Si Si Si O Si O O Si O Si O O O Si Si O O O O O O Si Si O O O O O O Si Si O O O O O Si Si O O O O Si O Si O Si O Hf Hf O Hf Hf Hf O O Hf Hf O O Hf Hf O Hf O O O O O O O Hf O Hf Hf O O O Hf O O O O O O Hf O O Hf O O O Hf O O O Hf O O O Hf O Hf O O O O O O O Hf Hf O Hf Hf O O O O Ra Dy O Dy O O O Ra Ra O O O Ra O O Ra Ra", "tags": "00010101010100010110011010101001110000010110100111100011001011001011111012222121222122121121212221111221221122111111122222211221112121211221211111111111111111111", "positions_angstrom": [[4.192, 7.309, 6.27], [10.113, 2.678, 6.946], [5.676, 0.878, 5.148], [5.093, 4.242, 12.056], [7.445, 2.252, 6.654], [2.509, 8.723, 9.544], [2.158, 2.069, 6.425], [3.618, 9.197, 10.629], [2.629, 6.923, 6.043], [1.231, 2.302, 12.506], [1.363, 6.406, 8.371], [3.845, 6.365, 12.381], [7.486, 5.762, 8.605], [6.693, 7.176, 8.492], [5.198, 10.013, 5.968], [8.298, 1.301, 10.386], [8.448, 8.192, 6.404], [8.499, 7.715, 11.036], [9.129, 10.394, 10.876], [10.499, 6.681, 6.003], [5.989, 3.708, 5.281], [3.648, 2.928, 10.409], [10.491, 8.381, 9.558], [3.377, 1.341, 7.221], [0.161, 3.507, 12.776], [1.363, 6.176, 6.743], [9.019, 3.542, 12.64], [5.959, 2.256, 6.031], [4.153, 0.178, 10.945], [1.162, 3.162, 7.107], [6.44, 9.789, 6.989], [7.692, 5.316, 10.118], [1.367, 7.533, 9.557], [8.753, 2.551, 11.307], [8.837, 1.728, 7.251], [5.156, 6.067, 5.911], [8.263, 9.516, 8.807], [6.666, 4.734, 7.651], [5.213, 7.354, 9.109], [2.4, 7.147, 12.323], [4.788, 8.552, 5.364], [5.018, 1.847, 12.59], [4.849, 5.967, 9.926], [4.737, 2.256, 7.131], [6.735, 0.962, 10.728], [1.644, 3.34, 8.662], [6.424, 5.077, 6.057], [5.544, 0.53, 11.778], [8.225, 2.877, 13.839], [2.711, 3.015, 12.872], [1.751, 7.06, 13.735], [8.926, 6.031, 7.921], [8.643, 1.626, 8.859], [3.774, 10.405, 6.637], [4.069, 2.998, 11.969], [7.947, 6.215, 11.456], [4.245, 7.67, 7.868], [7.83, 5.786, 5.556], [5.036, 8.481, 10.238], [1.404, 4.589, 6.42], [2.98, 8.689, 12.05], [9.081, 8.94, 10.074], [8.938, 6.659, 6.411], [8.978, 0.225, 6.639], [0.857, 1.014, 13.353], [2.813, 1.052, 8.718], [1.575, 6.739, 10.974], [2.335, 2.286, 9.689], [1.329, 1.902, 10.898], [5.052, 5.745, 11.518], [8.741, 5.169, 12.384], [8.029, 9.513, 7.197], [2.98, 10.323, 18.839], [9.52, 1.681, 24.425], [4.273, 9.514, 23.324], [0.774, 8.075, 24.848], [6.022, 1.679, 24.425], [0.765, 3.513, 19.16], [9.52, 6.93, 24.424], [4.312, 9.826, 21.189], [2.522, 8.398, 23.031], [7.77, 9.517, 23.327], [2.522, 6.927, 24.421], [4.274, 4.85, 21.05], [0.768, 5.634, 24.79], [0.772, 4.264, 23.322], [9.532, 5.686, 20.774], [7.766, 5.637, 24.797], [2.741, 0.536, 20.759], [9.962, 1.961, 19.535], [7.773, 2.829, 24.851], [3.847, 0.652, 16.113], [6.022, 3.15, 23.036], [0.809, 10.199, 21.056], [7.773, 8.078, 24.852], [4.271, 8.075, 24.85], [7.77, 4.267, 23.325], [2.375, 4.812, 19.048], [7.503, 8.563, 19.34], [5.95, 0.655, 20.643], [7.7, 9.712, 21.176], [2.522, 3.147, 23.03], [4.27, 2.826, 24.85], [2.605, 1.36, 17.478], [7.767, 0.388, 24.8], [9.51, 0.428, 22.84], [0.943, 2.776, 17.302], [8.039, 6.989, 20.556], [0.774, 2.826, 24.849], [2.517, 0.423, 22.839], [2.37, 5.961, 20.704], [8.046, 2.504, 17.489], [5.788, 7.376, 19.558], [4.285, 3.348, 19.465], [9.152, 9.918, 18.997], [3.731, 7.745, 16.506], [7.732, 1.744, 20.784], [0.772, 9.514, 23.323], [9.52, 8.402, 23.036], [6.017, 0.427, 22.84], [0.768, 0.385, 24.792], [4.272, 4.265, 23.322], [2.518, 5.673, 22.838], [4.31, 1.911, 20.992], [3.874, 3.056, 17.513], [6.022, 6.927, 24.424], [6.016, 5.676, 22.838], [6.191, 5.827, 20.689], [9.479, 4.581, 19.08], [3.028, 7.476, 19.737], [4.272, 0.384, 24.795], [0.758, 4.37, 21.173], [6.023, 8.4, 23.036], [6.1, 4.542, 19.158], [9.509, 5.677, 22.839], [7.698, 3.165, 19.314], [9.373, 0.458, 20.738], [9.521, 3.151, 23.036], [2.522, 1.678, 24.422], [8.968, 8.13, 16.01], [4.271, 5.633, 24.794], [6.09, 9.943, 18.979], [7.768, 4.473, 21.18], [2.324, 2.192, 19.559], [0.875, 8.489, 18.578], [9.724, 1.124, 17.378], [0.561, 6.92, 20.617], [4.339, 8.562, 18.424], [0.253, 7.374, 16.298], [7.816, 7.756, 17.543], [1.126, 0.144, 16.862], [2.231, 9.741, 14.677], [2.112, 5.606, 15.949], [8.061, 7.943, 14.336], [5.882, 2.091, 19.1], [9.008, 10.1, 15.982], [8.698, 0.219, 13.539], [6.428, 6.465, 12.044], [6.02, 10.0, 12.886], [5.583, 7.917, 14.389], [5.875, 2.278, 15.961]]}, "structure_after_r2SCAN": {"cell_angstrom": [10.5, 10.5, 30.0], "elements": "Si O O O O O O Si O Si O O Si O Si Si O O O O O O O Si O Si Si Si O Si O O Si O Si O O O Si Si O O O O O O Si Si O O O O O O Si Si O O O O O Si Si O O O O Si O Si O Si O Hf Hf O Hf Hf Hf O O Hf Hf O O Hf Hf O Hf O O O O O O O Hf O Hf Hf O O O Hf O O O O O O Hf O O Hf O O O Hf O O O Hf O O O Hf O Hf O O O O O O O Hf Hf O Hf Hf O O O O Ra Dy O Dy O O O Ra Ra O O O Ra O O Ra Ra", "tags": "00010101010100010110011010101001110000010110100111100011001011001011111012222121222122121121212221111221221122111111122222211221112121211221211111111111111111111", "positions_angstrom": [[4.192, 7.309, 6.27], [10.113, 2.678, 6.946], [5.676, 0.878, 5.148], [5.056, 4.317, 12.068], [7.445, 2.252, 6.654], [2.526, 8.745, 9.52], [2.158, 2.069, 6.425], [3.635, 9.252, 10.608], [2.629, 6.923, 6.043], [1.273, 2.324, 12.49], [1.363, 6.406, 8.371], [3.907, 6.523, 12.426], [7.486, 5.762, 8.605], [6.693, 7.176, 8.492], [5.198, 10.013, 5.968], [8.322, 1.308, 10.393], [8.448, 8.192, 6.404], [8.503, 7.731, 11.002], [9.165, 10.408, 10.867], [10.499, 6.681, 6.003], [5.989, 3.708, 5.281], [3.674, 2.965, 10.366], [10.504, 8.381, 9.542], [3.377, 1.341, 7.221], [0.209, 3.543, 12.67], [1.363, 6.176, 6.743], [9.078, 3.609, 12.622], [5.959, 2.256, 6.031], [4.203, 0.231, 10.851], [1.162, 3.162, 7.107], [6.44, 9.789, 6.989], [7.687, 5.309, 10.108], [1.394, 7.548, 9.58], [8.743, 2.543, 11.348], [8.837, 1.728, 7.251], [5.156, 6.067, 5.911], [8.263, 9.516, 8.807], [6.666, 4.734, 7.651], [5.213, 7.354, 9.109], [2.454, 7.303, 12.382], [4.788, 8.552, 5.364], [5.099, 1.892, 12.501], [4.851, 5.991, 9.95], [4.737, 2.256, 7.131], [6.763, 0.957, 10.654], [1.644, 3.34, 8.662], [6.424, 5.077, 6.057], [5.581, 0.548, 11.718], [8.296, 3.066, 13.886], [2.75, 3.015, 12.824], [1.848, 7.262, 13.819], [8.926, 6.031, 7.921], [8.643, 1.626, 8.859], [3.774, 10.405, 6.637], [4.103, 3.023, 11.932], [7.966, 6.234, 11.424], [4.245, 7.67, 7.868], [7.83, 5.786, 5.556], [5.04, 8.506, 10.207], [1.404, 4.589, 6.42], [2.995, 8.835, 12.048], [9.102, 8.96, 10.072], [8.938, 6.659, 6.411], [8.978, 0.225, 6.639], [0.898, 1.072, 13.377], [2.813, 1.052, 8.718], [1.626, 6.826, 11.031], [2.357, 2.296, 9.692], [1.361, 1.882, 10.888], [5.056, 5.824, 11.556], [8.814, 5.231, 12.335], [8.029, 9.513, 7.197], [3.451, 10.98, 18.974], [9.965, 2.396, 24.571], [4.717, 10.23, 23.47], [1.218, 8.791, 24.994], [6.466, 2.394, 24.571], [1.2, 4.139, 19.278], [9.965, 7.646, 24.57], [4.76, 10.522, 21.356], [2.967, 9.113, 23.177], [8.215, 10.232, 23.473], [2.966, 7.642, 24.567], [4.71, 5.506, 21.198], [1.212, 6.35, 24.936], [1.216, 4.979, 23.468], [9.989, 6.351, 20.916], [8.211, 6.352, 24.943], [3.182, 1.204, 20.881], [10.404, 2.59, 19.641], [8.217, 3.545, 24.997], [4.18, 1.194, 16.215], [6.466, 3.865, 23.182], [1.251, 10.871, 21.215], [8.217, 8.794, 24.998], [4.715, 8.791, 24.996], [8.214, 4.982, 23.471], [2.789, 5.476, 19.167], [7.905, 9.228, 19.54], [6.392, 1.345, 20.782], [8.139, 10.397, 21.342], [2.966, 3.862, 23.176], [4.714, 3.542, 24.996], [3.024, 1.954, 17.556], [8.211, 1.103, 24.946], [9.954, 1.143, 22.986], [1.356, 3.474, 17.408], [8.48, 7.641, 20.702], [1.218, 3.541, 24.995], [2.961, 1.138, 22.985], [2.819, 6.62, 20.827], [8.503, 3.231, 17.635], [6.18, 8.093, 19.837], [4.732, 4.004, 19.555], [9.561, 10.564, 19.129], [4.096, 8.302, 16.663], [8.191, 2.41, 20.909], [1.216, 10.229, 23.469], [9.964, 9.117, 23.182], [6.461, 1.142, 22.986], [1.212, 1.1, 24.938], [4.716, 4.98, 23.468], [2.962, 6.388, 22.984], [4.744, 2.587, 21.104], [4.316, 3.646, 17.632], [6.466, 7.643, 24.57], [6.46, 6.391, 22.984], [6.62, 6.488, 20.835], [9.914, 5.238, 19.229], [3.499, 8.129, 19.893], [4.716, 1.1, 24.941], [1.186, 5.028, 21.324], [6.467, 9.116, 23.182], [6.537, 5.231, 19.288], [9.953, 6.392, 22.985], [8.147, 3.855, 19.449], [9.819, 1.114, 20.854], [9.965, 3.867, 23.182], [2.966, 2.393, 24.568], [9.204, 8.792, 16.263], [4.715, 6.349, 24.94], [6.507, 10.613, 19.143], [8.212, 5.145, 21.339], [2.734, 2.842, 19.709], [1.345, 9.173, 18.738], [10.088, 1.747, 17.46], [1.011, 7.574, 20.762], [4.783, 9.195, 18.53], [0.539, 8.139, 16.43], [8.087, 8.342, 17.789], [1.485, 0.796, 17.015], [2.423, 9.996, 14.908], [2.281, 6.14, 16.253], [8.269, 8.408, 14.638], [6.342, 2.768, 19.242], [9.14, 10.765, 16.144], [8.733, 0.369, 13.548], [6.471, 6.488, 12.058], [6.056, 9.994, 12.798], [5.783, 7.994, 14.455], [6.4, 2.651, 16.157]]}, "notes_on_the_results": {"known_limit": "Where our DFT code holds a lanthanide's 4f shell in the core, it uses pslibrary's PAW files with an added f projector. That projector was set by agreement with VASP, so a repeat in VASP isn't wholly independent. "}, "run_times": ["melt and quench of 2 cells with the learned potential PET-MAD, 64 runs (161 atoms): 2,037 to 5,938 s each on 4 vCPUs (AMD EPYC, Intel Xeon).", "r²SCAN relaxation in our DFT code, 127 runs (161 atoms): 320 to 2,757 s each on 16 vCPUs (AMD EPYC, Intel Xeon).", "HSE06 single point in our DFT code, 4 runs (161 atoms): 553 to 1,303 s each on 16 vCPUs (AMD EPYC, Intel Xeon)."]}